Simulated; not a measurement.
{"formula": "La2Mo2O9", "space_group": "P1", "property": "Seebeck coefficient against doping and temperature", "of": {"carriers": "holes"}, "method": {"name": "Boltzmann equation at a constant relaxation time, on r²SCAN's bands with spin–orbit coupling", "program": "The DFT code and BoltzTraP2 26.3.1", "known_error": "In our only tests with gaps over 1 eV in r²SCAN, on three oxides and TiCoSb, whose gaps reach 2.2 eV, it fell short of all 14 measured coefficients, typically by a third."}, "notes": ["BoltzTraP2 interpolated the bands from 132 k-points that symmetry leaves distinct, and misses further points near the edges by about 1 meV.", "Each mass is that of one parabolic band with as many holes and the same conductivity or Seebeck coefficient.", "The values without an axis are for grains of all orientations side by side. In so low a symmetry the axes are the conductivity's principal ones, which are found anew at each doping and temperature.", "While one sign of carrier conducts, the coefficient depends on how the relaxation time changes with energy, and not on its length. The second set of values has scattering in proportion to the density of states, which in doped crystals missed measurements by more, nearly always falling short, and sometimes had the wrong sign.", "Doping only moves the Fermi level in the static crystal's bands, which is crude at 10²¹ per cm³. Phonon drag and polarons are left out, and whether the crystal can be so doped or so heated isn't calculated.", "The remaining notes are on the crystal's structure and ground state.", "In a wide-gap oxide of Ti, V, Nb, Ta, Mo or W, the gap in r²SCAN is typically 0 to 15% below the measured edge of absorption, by our tests."], "caution": "Some of these results are doubtful; see the notes after them.", "structure": {"cell": {"a": 7.177, "b": 7.218, "c": 7.234, "alpha": 92.16, "beta": 91.44, "gamma": 90.25}, "sites": [["La", "1a", 0, 0, 0], ["La", "1a", 0.1788, 0.3116, 0.5004], ["La", "1a", 0.5089, 0.7889, 0.7454], ["La", "1a", 0.7367, 0.5184, 0.1749], ["Mo", "1a", 0.1838, 0.4555, 0.9768], ["Mo", "1a", 0.54, 0.9807, 0.1941], ["Mo", "1a", 0.6447, 0.3268, 0.638], ["Mo", "1a", 0.986, 0.8391, 0.5221], ["O", "1a", 0.0073, 0.9789, 0.3311], ["O", "1a", 0.0354, 0.6508, 0.0186], ["O", "1a", 0.057, 0.3222, 0.1623], ["O", "1a", 0.1034, 0.249, 0.8216], ["O", "1a", 0.1936, 0.8891, 0.6456], ["O", "1a", 0.2786, 0.5353, 0.7508], ["O", "1a", 0.3507, 0.9228, 0.0248], ["O", "1a", 0.3937, 0.1151, 0.3419], ["O", "1a", 0.3989, 0.4774, 0.0993], ["O", "1a", 0.5012, 0.1459, 0.7082], ["O", "1a", 0.5233, 0.4684, 0.4791], ["O", "1a", 0.6243, 0.8214, 0.3707], ["O", "1a", 0.6901, 0.8085, 0.0246], ["O", "1a", 0.6962, 0.1609, 0.1262], ["O", "1a", 0.7061, 0.4787, 0.8285], ["O", "1a", 0.8261, 0.9038, 0.697], ["O", "1a", 0.8424, 0.2508, 0.5217], ["O", "1a", 0.974, 0.6017, 0.4476]], "relaxed_in": "r²SCAN", "starting_structure": "a calculated one from the Alexandria database"}, "values": {"net_doping_per_cm3": [1e+18, 1e+19, 1e+20, 1e+21], "seebeck_coefficient_microvolt_per_K": {"300 K": [741, 543, 345, 149], "600 K": [790, 592, 394, 194], "900 K": [818, 619, 421, 221]}, "seebeck_coefficient_with_scattering_by_density_of_states_microvolt_per_K": {"300 K": [710, 512, 315, 128], "600 K": [774, 575, 377, 179], "900 K": [804, 606, 407, 208]}, "seebeck_coefficient_by_axis_microvolt_per_K": {"best conducting": {"300 K": [736, 538, 339, 141], "600 K": [783, 585, 386, 186], "900 K": [810, 612, 413, 213]}, "second": {"300 K": [739, 541, 343, 150], "600 K": [790, 591, 393, 194], "900 K": [826, 628, 430, 238]}, "third": {"300 K": [792, 593, 395, 199], "600 K": [831, 633, 434, 230], "900 K": [843, 644, 445, 236]}}, "conductivity_over_relaxation_time_1e18_per_ohm_m_s": {"300 K": [0.004, 0.04, 0.4, 3.6], "600 K": [0.0027, 0.027, 0.27, 2.5], "900 K": [0.002, 0.02, 0.2, 1.8]}, "conductivity_over_relaxation_time_by_axis_1e18_per_ohm_m_s": {"best conducting": {"300 K": [0.0089, 0.089, 0.88, 7.8], "600 K": [0.0058, 0.058, 0.57, 5.1], "900 K": [0.004, 0.04, 0.4, 3.7]}, "second": {"300 K": [0.0021, 0.021, 0.21, 1.8], "600 K": [0.0014, 0.014, 0.14, 1.3], "900 K": [0.001, 0.01, 0.1, 0.98]}, "third": {"300 K": [0.001, 0.01, 0.11, 1.1], "600 K": [0.001, 0.01, 0.1, 1.0], "900 K": [0.00089, 0.0089, 0.089, 0.85]}}, "fermi_level_below_the_valence_band_top_eV": {"300 K": [-0.17, -0.11, -0.05, 0.02], "600 K": [-0.39, -0.27, -0.15, -0.02], "900 K": [-0.63, -0.45, -0.27, -0.08]}, "conductivity_mass_in_electron_masses": {"300 K": [7.0, 7.0, 7.1, 7.9], "600 K": [10, 10, 10, 11], "900 K": [14, 14, 14, 15]}, "seebeck_mass_in_electron_masses": {"300 K": [6.8, 6.8, 6.8, 6.0], "600 K": [5.0, 5.0, 4.9, 4.5], "900 K": [4.1, 4.1, 4.1, 3.8]}, "highest_power_factor_over_relaxation_time_1e10_W_per_m_K2_s": {"300 K": 8.3, "600 K": 9.3, "900 K": 8.9}, "doping_at_that_power_factor_per_cm3": {"300 K": 7e+20, "600 K": 1e+21, "900 K": 1e+21}, "seebeck_coefficient_at_that_power_factor_microvolt_per_K": {"300 K": 184, "600 K": 194, "900 K": 221}, "gap_of_these_bands_eV": 3.4}, "ground_state": {"method": "r²SCAN", "program": "dft", "energy_above_hull_meV_per_atom": 22, "magnetic_order": "none"}, "notes_on_the_results": {"notes": ["The holes are so heavy that they may hop rather than move in bands, which the calculation assumes.", "The bands have a gap of 3.40 eV, against a gap of 3.41 eV without spin–orbit coupling. r²SCAN puts empty f bands too low and filled ones too high, so these results would be unreliable if the narrow f bands of La lay near a band edge, which this calculation doesn't tell.", "Within 0.3 eV of their top, the valence bands have maxima at the zone-boundary point k = (0, 0.5, 0) (one valley), at Γ (one valley, 0.03 eV lower), at Γ (one valley, 0.17 eV lower), at the zone-boundary point k = (0, 0.5, 0) (one valley, in one spin–orbit branch, 0.20 eV lower) and further off at other points. Here k is in the reciprocal axes of the conventional cell. Valleys with a barrier of under 15 meV between them count as one. Where the coupling parts the spins, a valley that is named for a point may lie beside it.", "The highest power factor is sought among the dopings of 10¹⁷ to 10²¹ per cm³ that give the coefficient the carriers' own sign, and leave the Fermi level within 0.5 eV of the gap. At 600 and 900 K it is still rising at one of those limits.", "The remaining notes are on the crystal's structure and ground state.", "Another structure of this formula, one built by analogy in space group P-1, lies 22 meV per atom below the crystal."]}, "run_times": {"this_property": ["r²SCAN+SOC single point with band energies, 2 runs (26 atoms, 36 k-points): 2.2 min (bands at 56 k-points) and 4.7 min (bands at 112 k-points) on 16 vCPUs (Intel Xeon).", "BoltzTraP2, band interpolation and Boltzmann transport (26 atoms, 46 bands, 132 irreducible k-points): 10 s on 4 vCPUs (AMD EPYC).", "BoltzTraP2, band interpolation and search for valleys (26 atoms, 46 bands, 132 irreducible k-points): 4 s on 4 vCPUs (AMD EPYC).", "Together these used 1.9 vCPU-hours."]}}